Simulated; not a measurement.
{"material": "amorphous SiO₂/largely crystalline HfO₂ with an oxide layer of 50% Dy and 50% Gd, at 3.6×10¹⁴ cations/cm²", "family": "thinner and thicker dipole layers between amorphous silica and largely crystalline hafnia", "design": {"dopant": "Dy", "codopant": "Gd", "share": 50, "cations": 4}, "added_cations_1e14_per_cm2": {"Dy": 1.81, "Gd": 1.81}, "method": "Learned potentials made this structure. NEP89 quenched the two films, and PET-MAD relaxed them, and then, with every mass set to 25 u, melted the middle of the stack at 5000 K, held it at 3200 K for 4.5 ps, cooled it to 1400 K in 9 ps and then to 100 K, and relaxed it. r²SCAN in VASP at 420 eV (PAW, Γ point, dipole correction) then relaxed it for up to 12 steps, towards 0.12 eV/Å. Atoms tagged 0 stayed where the potentials put them, and those tagged 2 moved as one body. A threshold shift is the vacuum step of a blank, which is the same stack with a layer of HfO₂, less this stack's. The learned potential is poor for open 4f shells, so it melted Y in place of Dy, and only the DFT relaxation tells the two apart. There Dy is trivalent, with its 4f electrons held in the core, so their levels are left out of the gap. The learned potential is poor for open 4f shells, so it melted Y in place of Gd, and only the DFT relaxation tells the two apart. There Gd is trivalent, with its 4f electrons held in the core, so their levels are left out of the gap. Our DFT code has no PAW file of Eu, Gd or Yb with 4f in the core, so VASP calculated these cells. The undoped ones are our DFT code's. The blank's layer has as many cations as this one. What HSE06 adds to the blank is taken from a blank with eight. No cell was tested for whether bonds still join the silica to the hafnia.", "check_against_measurements": "At this dose the method failed its check. With La, Al and Y, mean shifts from the blank were 0.165 V off, where predicting no shift gives 0.166, though the three came out in the measured order. From the stack with no layer, which wasn't the check's zero, they were 0.05 V off. The measured values were interpolated or scaled from other doses, and the other elements and quantities are unchecked at this one. Measured with Dy alone, in other stacks: about −0.25 V from a 1 nm cap, of which an unknown share reached the interface (Van Elshocht et al., Journal of Vacuum Science and Technology B 27, 209, 2009). Measured with Gd alone, in other stacks: about −0.35 V from a cap of unknown dose, though +0.11 V without the gate's silicon overlayer (Caraveo-Frescas et al., Applied Physics Letters, 2012).", "limits": "There is no silicon channel, gate metal or fixed charge, and the layer was put at the interface by hand. The potentials have no explicit long-range electrostatics. PET-MAD's energies favour large dipoles more than r²SCAN's do, so it probably exaggerates differences between layers. The slab's free faces can set its gap. The melt's height is fixed by an assumed volume for each oxide, which the added thickness mostly repeats.", "note": "This is one small glass. Its step scatters from glass to glass by 0.6 to 1.2 V, depending on the layer, so only the mean of many is a prediction. A state's shares are of its weight inside VASP's PAW spheres, and another division would give other shares.", "caution": "Some of these results are doubtful; see the notes after them.", "zero_of_the_shifts": "The blank only adds HfO₂ to HfO₂, which should shift nothing, yet its vacuum step lies 0.21 ± 0.05 V from that of the stack with no layer, for an unknown cause. So the zero of these shifts is unsure by about that much, and those from the blank were mostly more negative than the measured ones.", "threshold_shift_of_all_cells_V": {"mean": -0.305, "standard_error": 0.072, "cells": 127, "mean_from_the_stack_with_no_layer": -0.09}, "r2SCAN": {"vacuum_step_hafnia_less_silica_eV": -1.024, "slab_gap_eV": 4.336, "highest_filled_state_shares": {"Si": 0.0, "O": 0.91, "Hf": 0.07, "Gd": 0.0, "Dy": 0.02}, "lowest_empty_state_shares": {"Si": 0.0, "O": 0.14, "Hf": 0.86, "Gd": 0.0, "Dy": 0.0}, "threshold_shift_V": -0.52, "largest_force_left_eV_per_angstrom": 0.15, "dopants": {"Dy": {"effective_coordination_number": 6.24, "oxygen_bond_angstrom": 2.301, "share_of_its_oxygens_on_Si": 0.15, "share_of_its_oxygens_on_Hf": 0.85}, "Gd": {"effective_coordination_number": 4.81, "oxygen_bond_angstrom": 2.235, "share_of_its_oxygens_on_Si": 0.6, "share_of_its_oxygens_on_Hf": 0.5}}, "Si_O_Si_bridges": 44, "oxygens_on_one_Si": 8, "O_O_bonds": 0}, "structure_from_the_learned_potentials": {"cell_angstrom": [10.5, 10.5, 28.0], "elements": "Si O Si Si Si O O O O Si O O Si O O O O O Si O O Si O O Si Si O Si O Si O O O O Si O O Si O Si O O O Si Si O Si Si Si O Si O O O Si O O O O O O O O Si O O O O O Si O O O Hf Hf Hf Hf Hf Hf O Hf O Hf O O O O O Hf Hf O O O O Hf O O O Hf O O O O O Hf O O O O Hf Hf Hf Hf O O O O O O O O Hf O Hf O O O Hf O O O O Hf O O O O Hf O Hf O O Hf O O O O Gd O Dy Gd O O Dy", "tags": "1111011000111011111000110010011000100100011110010011110001100100001101111212212111112121222112222111121212112122121122111121122111221122222212221111111111", "positions_angstrom": [[9.978, 8.123, 11.958], [7.077, 9.039, 16.529], [7.142, 7.57, 12.136], [2.32, 7.318, 9.645], [8.864, 7.868, 6.555], [0.064, 2.16, 12.258], [1.567, 6.07, 10.323], [5.533, 2.681, 6.892], [7.373, 4.471, 6.252], [2.384, 2.802, 9.108], [4.661, 9.951, 10.644], [9.175, 3.654, 10.503], [4.842, 5.712, 12.125], [10.433, 10.126, 8.783], [4.664, 7.352, 11.692], [8.632, 1.106, 9.983], [9.737, 7.911, 10.314], [3.347, 1.729, 9.914], [8.325, 7.461, 9.634], [9.747, 3.645, 5.604], [7.304, 3.575, 8.697], [9.928, 2.061, 5.984], [6.55, 6.086, 12.459], [10.027, 9.638, 12.419], [4.35, 5.27, 9.012], [6.373, 3.944, 7.403], [2.556, 8.52, 10.722], [0.784, 9.171, 7.771], [3.167, 4.187, 8.893], [1.498, 5.939, 11.936], [0.498, 4.678, 12.203], [6.188, 0.344, 5.874], [8.029, 0.079, 7.719], [1.421, 7.861, 8.457], [0.124, 3.372, 11.276], [2.064, 2.247, 7.645], [4.922, 0.519, 8.226], [6.909, 10.464, 15.712], [10.311, 8.581, 6.634], [8.949, 4.845, 6.385], [3.718, 6.763, 9.092], [3.895, 9.328, 13.068], [6.517, 8.774, 13.024], [8.557, 4.477, 9.257], [4.664, 0.807, 9.787], [1.906, 10.106, 7.088], [2.13, 1.106, 6.511], [7.434, 1.536, 10.92], [5.07, 1.144, 6.726], [5.334, 5.141, 7.744], [5.208, 8.973, 13.983], [5.074, 7.715, 14.974], [5.982, 1.648, 10.326], [8.057, 5.877, 9.826], [7.746, 10.481, 6.113], [3.649, 1.097, 5.928], [9.071, 6.394, 5.88], [4.93, 5.025, 10.58], [8.254, 0.696, 15.271], [9.815, 1.931, 7.613], [0.899, 1.515, 5.513], [5.62, 10.358, 14.765], [9.45, 4.824, 7.942], [9.256, 0.728, 8.552], [8.181, 7.773, 8.04], [7.981, 8.925, 5.674], [2.981, 5.635, 12.527], [7.672, 1.552, 12.435], [8.751, 1.072, 5.396], [3.936, 8.784, 11.531], [7.155, 8.1, 10.568], [1.104, 3.093, 10.015], [5.089, 3.865, 18.829], [6.846, 9.248, 22.175], [8.659, 7.509, 17.061], [8.596, 6.664, 21.076], [5.093, 1.412, 21.073], [3.357, 5.073, 18.482], [5.093, 6.661, 21.077], [8.724, 6.33, 15.216], [6.793, 5.014, 18.457], [8.553, 1.133, 18.744], [8.622, 2.465, 16.852], [1.652, 6.34, 18.923], [1.592, 0.043, 22.544], [10.292, 3.66, 16.955], [10.348, 5.255, 20.596], [10.431, 1.201, 16.813], [10.345, 9.25, 22.175], [1.593, 6.662, 21.08], [10.341, 0.004, 20.591], [1.524, 9.177, 18.594], [1.571, 1.166, 18.878], [3.342, 10.5, 20.589], [10.344, 3.998, 22.177], [6.845, 2.525, 20.785], [1.592, 2.849, 22.601], [6.718, 6.341, 16.879], [10.335, 4.969, 15.316], [3.338, 1.207, 16.969], [0.772, 7.28, 12.463], [8.595, 8.099, 22.603], [10.309, 6.153, 17.07], [5.093, 0.04, 22.546], [6.931, 10.188, 18.594], [10.345, 7.781, 20.785], [1.459, 3.497, 15.172], [8.464, 3.82, 18.497], [8.592, 0.041, 22.55], [3.264, 10.246, 18.422], [8.595, 1.413, 21.075], [3.344, 9.248, 22.174], [10.329, 10.259, 18.328], [1.594, 8.102, 22.604], [1.656, 3.84, 18.557], [5.211, 9.124, 18.541], [6.846, 10.498, 20.59], [3.343, 7.774, 20.788], [5.064, 1.152, 18.998], [8.545, 6.36, 18.875], [3.523, 6.26, 16.812], [5.005, 2.428, 17.422], [10.344, 2.532, 20.782], [1.64, 2.471, 17.036], [4.965, 4.816, 13.591], [6.845, 7.775, 20.786], [8.591, 5.29, 22.547], [5.005, 7.689, 17.067], [8.555, 9.029, 18.652], [10.173, 8.814, 16.742], [5.094, 2.848, 22.6], [3.34, 5.248, 20.594], [10.329, 4.902, 18.604], [5.062, 6.426, 18.899], [6.842, 5.249, 20.592], [3.343, 2.525, 20.786], [5.092, 5.29, 22.549], [3.343, 3.997, 22.177], [8.596, 2.849, 22.603], [1.591, 1.414, 21.072], [6.599, 3.606, 16.694], [5.094, 8.1, 22.6], [6.844, 3.996, 22.175], [1.594, 5.292, 22.556], [3.537, 3.708, 16.79], [8.689, 3.577, 15.017], [8.68, 7.389, 12.599], [9.5, 0.863, 13.452], [3.388, 8.908, 16.857], [6.997, 5.095, 14.8], [3.09, 4.965, 14.854], [6.525, 0.99, 16.951], [1.363, 6.226, 15.02], [1.588, 7.62, 16.951]]}, "structure_after_r2SCAN": {"cell_angstrom": [10.5, 10.5, 28.0], "elements": "Si O Si Si Si O O O O Si O O Si O O O O O Si O O Si O O Si Si O Si O Si O O O O Si O O Si O Si O O O Si Si O Si Si Si O Si O O O Si O O O O O O O O Si O O O O O Si O O O Hf Hf Hf Hf Hf Hf O Hf O Hf O O O O O Hf Hf O O O O Hf O O O Hf O O O O O Hf O O O O Hf Hf Hf Hf O O O O O O O O Hf O Hf O O O Hf O O O O Hf O O O O Hf O Hf O O Hf O O O O Gd O Dy Gd O O Dy", "tags": "1111011000111011111000110010011000100100011110010011110001100100001101111212212111112121222112222111121212112122121122111121122111221122222212221111111111", "positions_angstrom": [[9.856, 8.202, 11.987], [6.775, 9.126, 16.344], [6.974, 7.611, 12.102], [2.28, 7.257, 9.615], [8.864, 7.868, 6.555], [0.002, 2.102, 12.254], [1.452, 6.022, 10.227], [5.533, 2.681, 6.892], [7.373, 4.471, 6.252], [2.384, 2.802, 9.108], [4.544, 9.9, 10.571], [9.178, 3.637, 10.477], [4.708, 5.731, 12.082], [10.433, 10.126, 8.783], [4.573, 7.369, 11.639], [8.633, 1.08, 9.989], [9.613, 8.072, 10.337], [3.375, 1.756, 9.912], [8.262, 7.49, 9.638], [9.747, 3.645, 5.604], [7.304, 3.575, 8.697], [9.928, 2.061, 5.984], [6.403, 6.124, 12.482], [10.021, 9.653, 12.608], [4.35, 5.27, 9.012], [6.373, 3.944, 7.403], [2.417, 8.458, 10.698], [0.784, 9.171, 7.771], [3.167, 4.187, 8.893], [1.354, 5.94, 11.843], [0.447, 4.631, 12.168], [6.188, 0.344, 5.874], [8.029, 0.079, 7.719], [1.421, 7.861, 8.457], [0.09, 3.305, 11.262], [2.064, 2.247, 7.645], [4.922, 0.519, 8.226], [6.565, 10.568, 15.571], [10.311, 8.581, 6.634], [8.949, 4.845, 6.385], [3.718, 6.763, 9.092], [3.654, 9.338, 12.967], [6.313, 8.815, 12.968], [8.556, 4.48, 9.261], [4.658, 0.79, 9.788], [1.906, 10.106, 7.088], [2.13, 1.106, 6.511], [7.457, 1.377, 11.002], [5.07, 1.144, 6.726], [5.334, 5.141, 7.744], [4.966, 9.015, 13.877], [4.79, 7.758, 14.858], [6.006, 1.516, 10.399], [8.1, 5.891, 9.852], [7.746, 10.481, 6.113], [3.649, 1.097, 5.928], [9.071, 6.394, 5.88], [4.905, 5.024, 10.57], [7.885, 0.878, 15.211], [9.815, 1.931, 7.613], [0.899, 1.515, 5.513], [5.304, 10.443, 14.595], [9.45, 4.824, 7.942], [9.256, 0.728, 8.552], [8.181, 7.773, 8.04], [7.981, 8.925, 5.674], [2.855, 5.715, 12.416], [7.723, 1.392, 12.509], [8.751, 1.072, 5.396], [3.794, 8.772, 11.458], [7.01, 8.071, 10.511], [1.101, 3.042, 10.021], [4.71, 3.957, 18.639], [6.441, 9.348, 21.964], [8.3, 7.565, 16.87], [8.191, 6.764, 20.865], [4.689, 1.512, 20.862], [2.962, 5.144, 18.307], [4.689, 6.762, 20.866], [8.394, 6.404, 15.081], [6.413, 5.088, 18.293], [8.188, 1.22, 18.473], [8.219, 2.556, 16.695], [1.28, 6.434, 18.725], [1.188, 0.143, 22.333], [9.911, 3.674, 16.837], [9.944, 5.355, 20.386], [10.138, 1.215, 16.49], [9.94, 9.351, 21.965], [1.189, 6.762, 20.869], [9.936, 0.105, 20.381], [1.143, 9.278, 18.371], [1.139, 1.262, 18.672], [2.938, 10.6, 20.378], [9.94, 4.099, 21.967], [6.441, 2.625, 20.575], [1.187, 2.949, 22.39], [6.35, 6.398, 16.715], [9.986, 5.011, 15.188], [2.956, 1.262, 16.799], [0.609, 7.253, 12.379], [8.191, 8.2, 22.392], [9.947, 6.206, 16.909], [4.689, 0.141, 22.335], [6.575, 10.236, 18.408], [9.941, 7.881, 20.574], [1.066, 3.516, 15.034], [8.076, 3.923, 18.342], [8.188, 0.141, 22.339], [2.901, 10.31, 18.223], [8.191, 1.513, 20.864], [2.94, 9.348, 21.963], [9.958, 10.332, 18.095], [1.19, 8.202, 22.393], [1.272, 3.936, 18.387], [4.857, 9.202, 18.346], [6.442, 10.598, 20.379], [2.939, 7.875, 20.577], [4.637, 1.236, 18.82], [8.152, 6.453, 18.686], [3.16, 6.309, 16.633], [4.62, 2.493, 17.266], [9.939, 2.633, 20.572], [1.264, 2.529, 16.894], [4.754, 4.798, 13.501], [6.441, 7.875, 20.576], [8.187, 5.391, 22.336], [4.628, 7.733, 16.919], [8.206, 9.115, 18.479], [9.796, 8.869, 16.541], [4.69, 2.949, 22.389], [2.936, 5.348, 20.383], [9.944, 4.963, 18.429], [4.668, 6.514, 18.716], [6.437, 5.349, 20.381], [2.939, 2.626, 20.575], [4.688, 5.39, 22.339], [2.938, 4.097, 21.966], [8.191, 2.95, 22.392], [1.187, 1.514, 20.861], [6.258, 3.625, 16.546], [4.69, 8.2, 22.389], [6.44, 4.097, 21.964], [1.19, 5.392, 22.346], [3.138, 3.748, 16.654], [8.369, 3.666, 14.868], [8.516, 7.491, 12.564], [9.595, 0.9, 13.72], [3.031, 8.956, 16.69], [6.675, 5.139, 14.705], [2.774, 4.965, 14.709], [6.067, 1.019, 16.813], [1.022, 6.23, 14.87], [1.217, 7.68, 16.759]]}, "notes_on_the_results": {"known_limit": "Where our DFT code holds a lanthanide's 4f shell in the core, it uses pslibrary's PAW files with an added f projector. That projector was set by agreement with VASP, so a repeat in VASP isn't wholly independent. "}, "run_times": ["melt and quench of 2 cells with the learned potential PET-MAD, 64 runs (154 atoms): 1,922 to 4,210 s each on 4 vCPUs (AMD EPYC, Intel Xeon).", "r²SCAN relaxation in VASP, 128 runs (154 atoms): 624 to 10,352 s each on 16 vCPUs (AMD EPYC, Intel Xeon).", "HSE06 single point in VASP, 4 runs (154 atoms): 999 to 1,909 s each on 16 vCPUs (AMD EPYC, Intel Xeon)."]}